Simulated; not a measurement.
{"formula": "La5Sc4Ga4", "space_group": "I4/m", "property": "a calculation that gave no result", "of": {"calculation": "magnetocrystalline anisotropy", "settings": {"functional": "r2SCAN", "self-consistent": false}}, "method": {"name": "magnetocrystalline anisotropy, for the crystal as relaxed in r²SCAN", "program": "dft"}, "notes": ["The remaining notes are on the crystal's structure and ground state.", "r²SCAN can give a metal moments that are too large, or that the real one lacks, and can choose the wrong order."], "caution": "The crystal's structure or ground state is in some doubt; see the notes after the results.", "structure": {"cell": {"a": 12.571, "c": 4.575}, "sites": [["La", "2a", 0, 0, 0], ["La", "8h", 0.2965, 0.3664, 0], ["Sc", "8h", 0.1043, 0.5788, 0], ["Ga", "8h", 0.0569, 0.2587, 0]], "relaxed_in": "r²SCAN", "starting_structure": "a calculated one from the Alexandria database"}, "ground_state": {"method": "r²SCAN", "program": "dft", "energy_above_hull_meV_per_atom": 51, "magnetic_order": "ferromagnetic", "kind_of_order_is_decided_in_this_method": false}, "notes_on_the_results": {"notes": ["The anisotropy is not settled, since the spins' response to spin–orbit coupling could not be solved.", "The remaining notes are on the crystal's structure and ground state.", "The magnetic order is undecided, since the lowest states are too close to rank with confidence."]}, "run_times": {"this_calculation": ["r²SCAN single point with force-theorem magnetic anisotropy, stopped by an error (13 atoms, 135 k-points, spin-polarised): 56 s on 16 vCPUs (AMD EPYC)."]}}